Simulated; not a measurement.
{"formula": "LiMnO2", "space_group": "Pmmn", "property": "relaxed structure and formation energy", "method": {"name": "r²SCAN+U (U = 1.7 eV on Mn)", "program": "dft", "known_error": "On oxides and halides with a U in our tests, it missed measured formation enthalpies by 0.03 eV per atom and volumes by 1% on average. Its competing phases and elements may have used any of our builds. Put on one zero, their energies agreed within 0.13 meV per atom in nine of ten, but about one magnetic run in fifty ended in another state."}, "notes": ["A learned potential took the relaxation's first steps, and DFT finished it. No distortion of lower symmetry was looked for, except any that an order of spins or orbitals brings, so the crystal may be unstable against one.", "The hull is built from a list of measured and predicted phases of these elements, in the same method. Most of those were relaxed by a learned potential and then loosely by DFT, which in a few left the potential's cell as it was.", "The energies of the metals with a U, and of O₂, F₂ and Cl₂, each have a shift that is fitted to measured formation enthalpies.", "A label such as O1 counts that element's sites, in the structure's order.", "The formation energy is relative to bcc Li, Mn's fitted energy and O₂'s fitted energy.", "A real form can lie above another if it is made at high pressure or temperature. DFT can also misrank two forms, as r²SCAN puts rutile above anatase, and hcp Co above bcc.", "Its gap is called direct or indirect in the zone of the magnetic cell, which is twice as large as the crystal's primitive cell and folds its bands.", "In our tests on oxides, the gap in r²SCAN with a U missed measured ones by 0.5 eV on average, and was about as often too wide as too narrow.", "r²SCAN+U can choose the wrong magnetic order, or give one to a crystal that really has none."], "caution": "Some of these results are doubtful; see the notes after them.", "structure": {"origin_choice": 2, "cell": {"a": 2.81, "b": 4.575, "c": 5.731}, "sites": [["Li", "2a", 0.25, 0.25, 0.1169], ["Mn", "2a", 0.25, 0.25, 0.6354], ["O", "2b", 0.25, 0.75, 0.1402], ["O", "2b", 0.25, 0.75, 0.6]], "relaxed_in": "r²SCAN+U (U = 1.7 eV on Mn)", "before_relaxation": {"source": "a measured one from the Crystallography Open Database", "space_group": "Pmmn", "origin_choice": 2, "cell": {"a": 2.808, "b": 4.574, "c": 5.752}, "sites": [["Li", "2a", 0.25, 0.25, 0.1161], ["Mn", "2a", 0.25, 0.25, 0.6348], ["O", "2b", 0.25, 0.75, 0.1423], ["O", "2b", 0.25, 0.75, 0.5993]]}}, "values": {"formation_energy_eV_per_atom": -2.167, "energy_above_hull_meV_per_atom": 10, "band_gap_eV": 1.86, "gap_is_direct": false, "least_direct_gap_eV": 1.96, "density_g_per_cm3": 4.23, "volume_Å3_per_atom": 9.21, "magnetic_order": "antiferromagnetic", "kind_of_order_is_decided_in_this_method": true, "net_moment_μB_per_formula_unit": 0.0, "dimensions_of_bonding": 3, "is_polar": false, "nearest_neighbours_Å": {"Mn–O": 1.9, "Li–O": 2.04}, "neighbours": {"Li": "6 O (2 at 2.04, 2 at 2.15 and 2 at 2.29 Å) [LiO₆ octahedron, uneven bonds, angles 82 to 95°]", "Mn": "6 O (2 at 1.90, 2 at 1.95 and 2 at 2.30 Å) [MnO₆ octahedron, uneven bonds, angles 86 to 95°]", "O1": "2 Mn at 1.90 Å and 4 Li (2 at 2.04 and 2 at 2.29 Å)", "O2": "4 Mn (2 at 1.95 and 2 at 2.30 Å) and 2 Li at 2.15 Å"}, "shortest_distances_of_other_pairs_Å": {"Li–Mn": 2.76, "Li–Li": 2.81, "Mn–Mn": 2.81}, "lowest_mixture_of_other_formulas": [{"formula": "Li2MnO3", "space_group": "C2/m", "share_of_atoms": 0.75, "formation_energy_eV_per_atom": -2.198, "structure_is_from": "the Materials Project"}, {"formula": "MnO", "space_group": "Fm-3m", "share_of_atoms": 0.25, "formation_energy_eV_per_atom": -1.97, "structure_is_from": "the Materials Project"}], "energy_above_that_mixture_meV_per_atom": -26}, "measured": ["Measured at an unlisted temperature: a = 2.808 Å, b = 4.574 Å and c = 5.752 Å (Akimoto et al., Chemistry of Materials, 2003; COD 4001898). The relaxed volume is 0.3% smaller. In the measured cell, the relaxed fractional coordinates put every atom within 0.02 Å of its measured place.", "The measured enthalpy of formation is −2.175 eV per atom, at 300 K, taken here to be of the form with space group Pmmn (quoted by Tosin Paese et al., Physical Chemistry Chemical Physics, 2023).", "The measured magnetic order is antiferromagnetic, in a pattern that doubles all three axes, at 11 K, by neutron diffraction, on a powder (Greedan et al., Journal of Solid State Chemistry, 1997).", "The measured ordered moment of its Mn atoms is 3.69 μB, at 11 K, by neutron diffraction, on a powder (Greedan et al., Journal of Solid State Chemistry, 1997).", "The measured Néel temperature is 261.5 K, by neutron diffraction, on a powder (Greedan et al., Journal of Solid State Chemistry, 1997).", "The measured direction of the moments is along the 4.6 Å axis, at 11 K, by neutron diffraction, on a powder (Greedan et al., Journal of Solid State Chemistry, 1997).", "The measured voltage against the metal of its Li atoms is 3.65 V, from LiMnO₂ to about Li₀.₅MnO₂, on the first charge, at room temperature, by charging at 45.9 mA/g, on a powder in a composite cathode (Jang et al., Journal of The Electrochemical Society, 1999).", "A measured enthalpy of formation is usually for about 298 K, and from the elements in their standard states. It includes zero-point motion and the heat that the compound and its elements take up from 0 K, which a calculated formation energy leaves out.", "A real order can be non-collinear, or repeat over a longer distance than any of the few arrangements that are calculated.", "An ordered moment that is measured by neutrons includes the orbital part, and in an antiferromagnet is lowered by zero-point fluctuations of the spins, while a calculated one is the spin within a sphere.", "Measured: density 4.2 g/cm³ (orthorhombic).", "Measured: formation enthalpy -839.4 kJ/mol, or -2.175 eV/atom (powder, 300 K).", "Measured: formation enthalpy -839.4 kJ/mol (powder, 300 K).", "Measured: volume 9.17 Å³/atom (diffraction)."], "notes_on_the_results": {"notes": ["Through its 6 O, Li shares edges with 6 Li and 6 Mn, and corners with 2 Li (Li–O–Li 173°) and 4 Mn. Through its 6 O, Mn shares edges with 6 Li and 6 Mn, and corners with 4 Li and 2 Mn (Mn–O–Mn 170°).", "The crystal lies 10 meV per atom above another structure of this formula, one built by analogy with a form of LiDyO₂, in space group P2_1/c. That structure has a formation energy of −2.177 eV per atom and 9.0 Å³ per atom, and is listed with 16 atoms in its primitive cell. On its own mesh of k-points, that structure's gap is 1.6 eV in r²SCAN+U (a full calculation may find another magnetic order, and a gap that differs by about 1 eV).", "The relaxed crystal is itself among the listed phases, one from the Materials Project, and the Materials Project or the COD lists a sample in its space group.", "Occupations of the d shells' natural orbitals, out of 1 for each spin, with U = 1.7 eV on Mn: Mn, majority 1.00 × 3, 0.98, 0.45 and minority 0.26, 0.15, 0.10, 0.08 × 2.", "The electrons with a U may settle in several states, and this is the lowest that a search found in this cell."]}, "run_times": {"relaxation_and_ground_state": ["r²SCAN+U single point, 20 runs (spin-polarised): from 5 s (8 atoms, 120 k-points) to 16 s (8 atoms, 500 k-points) on 4 vCPUs, summing to 3.4 min.", "r²SCAN+U single point, 2 runs (spin-polarised): 9 s (32 atoms, 32 k-points, light settings) and 13 s (16 atoms, 256 k-points) on 16 vCPUs (AMD EPYC).", "r²SCAN+U search for the lowest filling of the orbitals, 2 runs (spin-polarised, light settings): 5 s (8 atoms, 32 k-points) and 5 s (16 atoms, 20 k-points) on 4 vCPUs.", "r²SCAN+U relaxation, 2 runs (spin-polarised): 9 s (8 atoms, 120 k-points, 7 steps) and 18 s (16 atoms, 63 k-points, 6 steps) on 4 vCPUs (AMD EPYC).", "r²SCAN+U single point with band energies (16 atoms, 256 k-points, bands at 124 k-points, spin-polarised): 41 s on 4 vCPUs (AMD EPYC).", "r²SCAN+U single point with band energies (16 atoms, 256 k-points, bands at 30 k-points, spin-polarised): 8 s on 16 vCPUs (AMD EPYC).", "Together these used 27 vCPU-minutes."]}}